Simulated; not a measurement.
{"formula": "La3Pd2Zn2Ge4", "space_group": "Immm", "property": "orbital make-up of the electronic states", "method": {"name": "r²SCAN, with Löwdin's projections of the states", "program": "our DFT code", "known_error": "In our tests on 61 crystals, our DFT code and VASP agreed within 0.05 eV on a centre and 1 point on a share nine times in ten, but another choice of orbitals often changes a share by 10 to 60% of itself, and typically moves a centre by 0.1 eV, or by 0.3 for an early metal's d and 0.7 for a metal's p."}, "notes": ["Our DFT code projects the states on free atoms' orbitals, made orthogonal by Löwdin's method, and our own script averages over energy, so counts and shares are approximate.", "A shell's centre is the mean energy of the middle 80% of its filled states, over all its element's atoms, and its marks are the means around their 10% and 90% points. Its count includes its share of the bonds, so a formally empty shell has one too.", "In our tests against measurement (in arXiv:1505.05245 and arXiv:2007.11150), r²SCAN put the d states of Zn and Cd 1.6 to 3.2 eV too high.", "Energies are from the Fermi level, and states are counted down to −12 eV, or −17 for La 5d, Zn 3d, Ge 4s and Ge 4p. A shell may have gaps between its marks, so its centre is a mean and needn't be a level. Weight in a distant band can pull a mark far out, and the centre too.", "Densities of states are of both spins, and are converged to about 5%, except beside narrow peaks and in dips. Those at the Fermi level are averaged over about 0.1 eV, so beside a steep edge they take in its tail.", "The rest of the states lies in shells that aren't named, such as most elements' outer s, or in no orbital, as between the atoms. Most metals' empty p shells aren't projected on, so their neighbours' counts and shares take in part of that weight.", "The d shell of La is wide enough to take in part of the neighbours' states, so its weight in the filled states and at the Fermi level can be too high.", "The f shell of La is empty in the free atom, so its count is mixed in from other states, and its weight in the filled states and at the Fermi level depends much on the projection."], "values": {"filled_shells": {"La 5d": {"electrons_per_atom": 2.1, "centre_eV": -2.58, "lower_mark_eV": -7.6, "upper_mark_eV": -0.4}, "La 4f": {"electrons_per_atom": 0.2, "centre_eV": -1.65, "lower_mark_eV": -4.8, "upper_mark_eV": -0.3}, "Pd 4d": {"electrons_per_atom": 9.2, "centre_eV": -3.37, "lower_mark_eV": -4.4, "upper_mark_eV": -2.0}, "Zn 3d": {"electrons_per_atom": 9.9, "centre_eV": -7.73, "lower_mark_eV": -8.0, "upper_mark_eV": -7.4}, "Ge 4s": {"electrons_per_atom": 1.4, "centre_eV": -8.71, "lower_mark_eV": -10.1, "upper_mark_eV": -4.1}, "Ge 4p": {"electrons_per_atom": 3.2, "centre_eV": -2.66, "lower_mark_eV": -5.7, "upper_mark_eV": -0.6}}, "states_at_the_fermi_level_per_eV_per_atom": 0.43, "mean_states_per_eV_per_atom_in_ranges_from_the_fermi_level": {"−1.5 to 0 eV": 0.51, "−0.3 to 0 eV": 0.39, "0 to 0.3 eV": 0.33, "0 to 1.5 eV": 0.38}, "shares_at_the_fermi_level_percent": {"La 5d": 45, "Ge 4p": 30, "Pd 4d": 8, "La 4f": 5, "Ge 4s": 1, "the rest": 11}, "states_at_the_fermi_level_per_eV_per_atom_of_its_element": {"La 5d": 0.71, "La 4f": 0.074, "Pd 4d": 0.19, "Zn 3d": 0.007, "Ge 4s": 0.01, "Ge 4p": 0.36}}, "structure": {"cell": {"a": 4.193, "b": 4.352, "c": 25.848}, "sites": [["La", "2a", 0, 0, 0], ["La", "4j", 0.5, 0, 0.3538], ["Pd", "4j", 0.5, 0, 0.0957], ["Zn", "4i", 0, 0, 0.2501], ["Ge", "4i", 0, 0, 0.4514], ["Ge", "4j", 0.5, 0, 0.1924]], "relaxed_in": "r²SCAN", "starting_structure": "a calculated one from the Open Quantum Materials Database"}, "ground_state": {"method": "r²SCAN", "program": "our DFT code", "energy_above_hull_meV_per_atom": 5, "magnetic_order": "none"}, "notes_on_the_results": {"notes": ["Within 1.5 eV of the Fermi level the density of states, per eV and atom and averaged over about 0.1 eV, is highest (0.70) at −0.80 eV. Within 1.5 eV of the Fermi level it is lowest (0.23) at +1.25 eV."]}, "run_times": {"this_property": ["Our DFT code, r²SCAN single point with density of states (11 atoms, 9×9×9 k-mesh, 16×16×16 k-mesh for the density of states): 84 s on 16 vCPUs (AMD EPYC)."]}}